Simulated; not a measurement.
{"formula": "Sr2PtZn", "space_group": "Amm2", "property": "Bader charges", "method": {"name": "r²SCAN, with Bader's analysis of the density", "program": "our DFT code", "known_error": "In our tests on over 100 crystals, our DFT code's and VASP's mean charges of an element differed by 0.01 e in the median, and by about 0.3 e at most, in perchlorates, where our DFT code's match a calculation with all the electrons."}, "notes": ["A Bader charge is not an oxidation state: in a salt it's usually smaller, and in an alloy it also counts how the atoms share the space.", "Our own script averages the atoms' charges, and gives any maximum of the density on a bond between two like atoms of a non-metal or metalloid to those atoms.", "Electrons between the atoms, as in an electride, count as an atom's unless the density has a maximum there.", "The values leave out spin–orbit coupling."], "structure": {"cell": {"a": 4.434, "b": 4.518, "c": 11.404}, "sites": [["Sr", "2a", 0, 0, 0], ["Sr", "2b", 0.5, 0, 0.2827], ["Pt", "2a", 0, 0, 0.6998], ["Zn", "2b", 0.5, 0, 0.5875]], "relaxed_in": "r²SCAN", "starting_structure": "a calculated one from the Alexandria database"}, "values": {"mean_charges_e": {"Sr": 1.28, "Pt": -1.85, "Zn": -0.72}, "mean_basin_volumes_Å3": {"Sr": 22.4, "Pt": 39.7, "Zn": 29.9}}, "ground_state": {"method": "r²SCAN", "program": "our DFT code", "energy_above_hull_meV_per_atom": 6, "magnetic_order": "none"}, "notes_on_the_results": {"notes": ["The remaining notes are on the crystal's structure and ground state.", "The crystal lies 6 meV per atom above another structure of this formula, one built by analogy with a form of Sr₂PtCu, in space group P2_1/m."]}, "run_times": {"this_property": ["Our DFT code, r²SCAN single point with Bader charges (4 atoms, 1,944 k-points): 66 s on 4 vCPUs (Intel Xeon)."]}}